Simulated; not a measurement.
{"formula": "BaMgSi", "space_group": "Pnma", "property": "surface energy and band edges", "of": {"face": "(0 0 1)", "termination": "Ba, with Si at 0.62 Å beneath it as cut"}, "method": {"name": "r²SCAN on a slab, with HSE06 for the band edges that are marked so", "program": "dft", "known_error": "In our tests on ten faces, ionisation energies were on average 0.4 eV off in HSE06 and 0.8 in r²SCAN, and up to 1.1 and 1.7 too low (MgO), and seven faces' affinities 0.3 and 0.4 eV off on average, and up to 0.9 and 1.2; the surface energy is untested."}, "notes": ["The slab is bare and stoichiometric. A learned potential (PET-OMat) chose its cut and starting positions, from which r²SCAN relaxed it, with its middle held. A reconstruction may have been missed."], "caution": "Some of these results are doubtful; see the notes after them.", "values": {"surface_energy_J_per_m2": 0.65, "ionisation_energy_eV": 1.93, "electron_affinity_eV": 1.64, "ionisation_energy_hse06_eV": 1.98, "electron_affinity_hse06_eV": 1.62, "gap_at_face_eV": 0.28, "tensile_surface_stress_averaged_over_directions_N_per_m": 1.7, "outer_atoms_move_out_from_slab_middle_A": {"Ba": 0.5}}, "structure": {"cell": {"a": 8.227, "b": 4.787, "c": 8.505}, "sites": [["Ba", "4c", 0.0125, 0.25, 0.18], ["Mg", "4c", 0.1411, 0.25, 0.5672], ["Si", "4c", 0.2989, 0.25, 0.8928]], "relaxed_in": "r²SCAN", "starting_structure": "a calculated one from the Open Quantum Materials Database", "slab": {"atoms": 36, "thickness_A": 25.5, "surface_cell": {"a": 4.79, "b": 8.23, "gamma": 90.0}}}, "ground_state": {"method": "r²SCAN", "program": "dft", "energy_above_hull_meV_per_atom": 53, "magnetic_order": "none"}, "notes_on_the_results": {"notes": ["Those differ slightly, which adds to the error of any difference between the runs, and can by itself fail a check.", "The cut breaks 10.2 Ba–Si (3.38 Å) and 5.1 Mg–Si (3.06 Å) bonds per nm², besides 15.2 Ba–Mg (3.46 Å) contacts, for the two new faces together.", "Another cut of this face gives 0.77 J/m².", "The remaining notes are on the crystal's structure and ground state.", "The crystal lies 53 meV per atom above another structure of this formula, a measured one (COD 9008329) in space group P4/nmm.", "In r²SCAN, a gap as narrow as this crystal's is often half the real one, or less."]}, "run_times": {"this_property": ["The learned potential PET-OMat, first guess at the structure, which DFT may not use (12 atoms): 6 s on 4 vCPUs (AMD EPYC).", "The learned potential PET-OMat, screening and relaxations of candidate slabs, 3 runs (at most 128 atoms): from 27 s (1 face) to 4.0 min (14 faces) on 16 vCPUs, summing to 5.2 min.", "r²SCAN relaxation in a fixed cell, 8 runs (cell with vacuum): from 13 s (24 atoms, 10 k-points, 5 steps) to 44 s (36 atoms, 15 k-points, 6 steps) on 16 vCPUs, summing to 3.8 min.", "r²SCAN single point, 7 runs (cell with vacuum): from 9 s (24 atoms, 24 k-points) to 31 s (36 atoms, 24 k-points) on 16 vCPUs, summing to 2.4 min.", "r²SCAN single point, 7 runs: from 14 s (12 atoms, 108 k-points) to 44 s (24 atoms, 24 k-points, cell with vacuum) on 4 vCPUs (AMD EPYC), summing to 2.6 min.", "r²SCAN single point with band energies, 4 runs (36 atoms, cell with vacuum): from 32 s (18 k-points, bands at 18 k-points) to 67 s (24 k-points, bands at 22 k-points) on 16 vCPUs, summing to 3.5 min.", "r²SCAN single point with band energies (12 atoms, 54 k-points, bands at 1 k-point): 9 s on 4 vCPUs (AMD EPYC).", "HSE06 single point with band energies (12 atoms, 54 k-points, bands at 5 k-points): 18 s on 16 vCPUs (AMD EPYC).", "HSE06 single point with band energies, 2 runs (12 atoms, 54 k-points, bands at 4 k-points): 22 to 28 s each on 16 vCPUs (AMD EPYC).", "HSE06 single point, 4 runs (24 atoms, 8 k-points, cell with vacuum): 36 to 48 s each on 16 vCPUs (AMD EPYC), summing to 2.9 min.", "r²SCAN single point (24 atoms, 8 k-points, cell with vacuum): 35 s on 4 vCPUs (AMD EPYC).", "Together these used 5.3 vCPU-hours.", "These runs were for 4 cuts of its faces together."]}}